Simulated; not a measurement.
{"formula": "Sr6Ir5O15", "space_group": "R32", "property": "band gap", "method": {"name": "HSE06, without phonons or spin–orbit coupling", "program": "The DFT code (and the DFT code for the ground state's spin–orbit coupling)", "known_error": "In our one test on a magnet of a 4d or 5d metal HSE06's gap was about 2 eV wider than the measured one, and in 44 magnetic insulators of 3d metals it missed by 0.7 eV on average."}, "notes": ["The least direct gap is taken within one spin.", "Spin–orbit coupling, which is left out, may change this gap.", "An atomic sphere holds only a third to three quarters of a 4d or 5d ion's spin.", "Coordinates of k are in the reciprocal axes of the conventional cell.", "The remaining notes are on the crystal's structure and ground state.", "The magnetic orders were compared without spin–orbit coupling, which is strong on Ir, and can change which is lowest.", "r²SCAN can choose the wrong magnetic order, or give one to a crystal that really has none."], "caution": "Some of these results are doubtful; see the notes after them.", "structure": {"cell": {"a": 9.604, "c": 13.398}, "sites": [["Sr", "9d", 0.6459, 0, 0], ["Sr", "9e", 0.3245, 0, 0.5], ["Ir", "3a", 0, 0, 0], ["Ir", "6c", 0, 0, 0.2113], ["Ir", "6c", 0, 0, 0.4061], ["O", "9e", 0.8317, 0, 0.5], ["O", "18f", 0.016, 0.1747, 0.6879], ["O", "18f", 0.038, 0.8705, 0.1086]], "relaxed_in": "r²SCAN", "starting_structure": "a guess, made by putting other elements into another crystal's structure, and relaxing or resizing it with learned potentials"}, "values": {"band_gap_eV": 1.39, "gap_type": "between opposite spins", "valence_top_at": "zone-boundary point k = (0.5, 0, 0.5)", "conduction_bottom_at": "zone-boundary point k = (0, 0, 1.5)", "least_direct_gap_eV": 1.47, "least_direct_gap_at": "zone-boundary point k = (0.5, 0, 0.5)", "band_gap_with_spin_orbit_eV": null, "sizes_of_the_largest_moments_within_atomic_spheres_μB": {"Ir": 0.48}}, "ground_state": {"method": "r²SCAN", "program": "The DFT code, and the DFT code for spin–orbit coupling, in r²SCAN's locally collinear form", "energy_above_hull_meV_per_atom": 46, "band_gap_eV": 0.45, "band_gap_with_spin_orbit_eV": 0.5, "magnetic_order": "ferromagnetic", "kind_of_order_is_decided_in_this_method": false}, "notes_on_the_results": {"notes": ["The valence top is in the minority spin, and the conduction bottom in the other.", "HSE06 can hold up moments and open a false gap in a compound of a 4d or 5d metal that is really a metal, as many ruthenates and molybdates are.", "HSE06 with spin–orbit coupling isn't set up here for magnets. The change that the coupling makes in r²SCAN would leave a gap of 1.44 eV, but what it does to this partly filled shell there needn't hold in HSE06.", "The remaining notes are on the crystal's structure and ground state.", "The magnetic order is undecided, since the lowest states are too close to rank with confidence. The spins lie 7.1 Å or more apart and hardly couple, so they would be paramagnetic at all but the lowest temperatures.", "A distortion to a lower symmetry strains the crystal by up to 0.2% and shifts atoms by up to 0.05 Å, which is averaged out in the structure that is given.", "Spin–orbit coupling takes the ground state's largest spin moment from 0.42 to 0.13 μB.", "The two runs' gaps are 0.51 eV with the coupling and 0.46 eV without it, and the gap that is given adds that change to the ground state's own. With the coupling, single spins ended up to 87° from their starting order and axis, so its changes include that.", "With spin–orbit coupling, Ir's spin density can point many ways within each atom, and r²SCAN has no unique form for that. The run with it takes the locally collinear form, which follows the spin's direction at each point. The gap and Ir's spin can depend strongly on that choice, and on the code. The projected form, which is the DFT code's default and takes only the spin along one axis, tends to give narrower gaps, and the multicollinear form wider ones. None is known to be the most accurate."]}, "run_times": {"this_property": ["HSE06 single point with band energies (26 atoms, 3×3×3 k-mesh, bands at 8 k-points, spin-polarised): 2.7 min on 16 vCPUs (AMD EPYC)."]}}